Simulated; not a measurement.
{"formula": "Ba2TiO4", "space_group": "P2_1/c", "property": "surface energy and band edges", "of": {"face": "(0 1 0)", "termination": "half a plane of Ba2O2, with Ba at 1.26 Å, 2 O at 1.40 Å, Ti at 1.72 Å, O at 1.87 Å, O at 2.03 Å, Ti at 2.18 Å, 2 O at 2.50 Å, Ba at 2.65 Å and Ba2O2 at 3.87 Å beneath it as cut"}, "method": {"name": "r²SCAN on a slab, with HSE06 for the band edges that are marked so", "program": "dft", "known_error": "In our tests on ten faces, ionisation energies were on average 0.4 eV off in HSE06 and 0.8 in r²SCAN, and up to 1.1 and 1.7 too low (MgO), and seven faces' affinities 0.3 and 0.4 eV off on average, and up to 0.9 and 1.2; the surface energy is untested."}, "notes": ["The cut leaves half of one plane on each side, and a face that ends in a whole plane can have very different values.", "The cut breaks 21.6 Ba–O (2.55 to 3.08 Å) bonds per nm², for the two new faces together.", "The slab is bare and stoichiometric. A learned potential (PET-OMat) chose its cut and starting positions, from which r²SCAN relaxed it, with its middle held. A reconstruction may have been missed.", "The remaining notes are on the crystal's structure and ground state.", "In a wide-gap oxide of Ti, V, Nb, Ta, Mo or W, the gap in r²SCAN is typically 0 to 15% below the measured edge of absorption, by our tests."], "structure": {"cell": {"a": 6.147, "b": 7.682, "c": 11.873, "beta": 117.45}, "sites": [["Ba", "4e", 0.0252, -0.0011, 0.3007], ["Ba", "4e", 0.3069, 0.1595, 0.0744], ["Ti", "4e", 0.3434, 0.72, 0.0828], ["O", "4e", 0.1425, 0.6754, 0.6375], ["O", "4e", 0.2591, 0.6813, 0.428], ["O", "4e", 0.2791, 0.0091, 0.5656], ["O", "4e", 0.3336, 0.2397, 0.8116]], "relaxed_in": "r²SCAN", "starting_structure": "a measured one from the Crystallography Open Database", "slab": {"atoms": 84, "thickness_A": 23.0, "surface_cell": {"a": 6.15, "b": 10.56, "gamma": 93.7}}}, "values": {"surface_energy_J_per_m2": 0.67, "ionisation_energy_eV": 4.51, "electron_affinity_eV": -0.28, "ionisation_energy_hse06_eV": 5.18, "electron_affinity_hse06_eV": -0.55, "tensile_surface_stress_averaged_over_directions_N_per_m": 0.5, "outer_atoms_move_out_from_slab_middle_A": {"Ba": -0.18, "O": -0.19}}, "ground_state": {"method": "r²SCAN", "program": "dft", "energy_above_hull_meV_per_atom": 0, "magnetic_order": "none"}, "notes_on_the_results": {"notes": ["The slab's lowest empty level lies 1.0 eV below the crystal's conduction band. It isn't counted as a state of the face, since it is bound by under 0.7 eV, if at all, and so probably spreads into the vacuum."]}, "run_times": {"this_property": ["The learned potential PET-OMat, first guess at the structure, which DFT may not use (28 atoms): 9 s on 4 vCPUs (Intel Xeon).", "The learned potential PET-OMat, screening and relaxations of candidate slabs, 4 runs (at most 128 atoms): from 62 s (1 face) to 13 min (14 faces) on 16 vCPUs (AMD EPYC), summing to 22 min.", "r²SCAN relaxation in a fixed cell, 6 runs (cell with vacuum): from 44 s (28 atoms, 9 k-points, 5 steps) to 10 min (84 atoms, 6 k-points, 8 steps) on 16 vCPUs, summing to 32 min.", "r²SCAN single point, 7 runs (cell with vacuum): from 21 s (56 atoms, 4 k-points) to 2.2 min (84 atoms, 8 k-points) on 16 vCPUs (AMD EPYC), summing to 8.2 min.", "r²SCAN single point, 5 runs (28 atoms): from 25 s (36 k-points) to 61 s (12 k-points, cell with vacuum) on 4 vCPUs, summing to 2.9 min.", "r²SCAN single point with band energies, 3 runs (cell with vacuum): from 2.5 min (56 atoms, 12 k-points, bands at 16 k-points) to 3.9 min (84 atoms, 8 k-points, bands at 17 k-points) on 16 vCPUs (AMD EPYC), summing to 9.6 min.", "r²SCAN single point with band energies, 2 runs (28 atoms, bands at 1 k-point): 11 s (12 k-points) and 14 s (18 k-points) on 4 vCPUs (AMD EPYC).", "HSE06 single point with band energies (28 atoms, 12 k-points, bands at 2 k-points): 3.5 min on 16 vCPUs (AMD EPYC).", "HSE06 single point, 3 runs (cell with vacuum): from 5.1 min (28 atoms, 4 k-points) to 25 min (56 atoms, 4 k-points) on 16 vCPUs (AMD EPYC), summing to 52 min.", "Together these used 34 vCPU-hours.", "These runs were for 3 cuts of its faces together."]}}